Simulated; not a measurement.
{"formula": "Na4BeH6", "space_group": "Cc", "property": "refractive index and optical absorption", "method": {"name": "r²SCAN by independent particles, moved to HSE06's gap, without excitons, local fields, phonons or spin–orbit coupling", "program": "dft", "known_error": "In our tests on 54 crystals with direct gaps over 1.2 eV, it missed the refractive index measured below the gap by 3% on average, while Abbe numbers were about a quarter too high, and absorption near the edge was often only half the measured."}, "notes": ["The remaining notes are on the crystal's structure and ground state.", "The gap in r²SCAN is typically 20 to 30% too narrow, by our tests."], "structure": {"cell": {"a": 10.79, "b": 5.82, "c": 10.843, "beta": 114.42}, "sites": [["Na", "4a", 0, 0.1137, 0], ["Na", "4a", 0.1173, 0.3081, 0.3483], ["Na", "4a", 0.2916, 0.3554, 0.6938], ["Na", "4a", 0.3486, 0.1248, 0.0101], ["Be", "4a", 0.0642, 0.2214, 0.7579], ["H", "4a", 0.0864, 0.4263, 0.6905], ["H", "4a", 0.1269, 0.0251, 0.7223], ["H", "4a", 0.1298, 0.2639, 0.9038], ["H", "4a", 0.3168, 0.2446, 0.5144], ["H", "4a", 0.419, 0.307, 0.2139], ["H", "4a", 0.4462, 0.2816, 0.8942]], "relaxed_in": "r²SCAN", "starting_structure": "a calculated one from the Alexandria database"}, "values": {"refractive_index_at_long_wavelengths": 1.57, "electronic_permittivity": 2.46, "refractive_index_at_589_nm": 1.6, "birefringence_at_long_wavelengths": 0.007, "birefringence_at_589_nm": 0.007, "abbe_number": 23, "onset_of_direct_absorption_at_1_per_μm_eV": 5.52, "onset_above_band_gap_eV": 0.13, "onset_of_direct_absorption_at_10_per_μm_eV": 5.66, "direct_absorption_at_589_nm_per_μm": 0, "efficiency_of_an_ideal_solar_cell_0.5_μm_thick_by_direct_absorption_percent": 0.0}, "ground_state": {"method": "r²SCAN", "program": "dft", "energy_above_hull_meV_per_atom": 43, "magnetic_order": "none"}, "notes_on_the_results": {"notes": ["Every transition is moved up by 0.64 eV, which makes the least direct gap 5.41 eV, as in HSE06. The band gap in HSE06 is 5.39 eV, and without phonons nothing is absorbed between the two.", "The transition across r²SCAN's least direct gap, at Γ, is forbidden or nearly so: its Kane energy 2|p|²/m is under 0.01 eV. The first transition at that point whose mean Kane energy is 1 eV or more lies 0.83 eV higher.", "The polarisations' onsets lie close together: their spread, from where one reaches 1 per μm to where all do, is 0.04 eV.", "Up to 12 eV, the mean ε₂, smoothed by 0.1 eV, has a peak of 6.5 at 6.8 eV.", "The onsets share the error of HSE06's gap. In our tests on crystals other than halides to which it gave 4 to 6 eV, HSE06 missed 14 measured band gaps by 0.4 eV on average, nearly always too narrow, and 28 edges of absorption by as much, either way."]}, "run_times": {"this_property": ["HSE06 single point with band energies (22 atoms, 25 k-points, bands at 7 k-points): 24 s on 16 vCPUs (Intel Xeon).", "r²SCAN single point with independent-particle optics (22 atoms, 64 k-points, 111 bands, k·p interpolation between the k-points): 89 s on 4 vCPUs (Intel Xeon).", "r²SCAN single point with independent-particle optics (22 atoms, 64 k-points, 1 k-point for the optics, 42 empty bands): 39 s on 4 vCPUs (Intel Xeon).", "Together these used 15 vCPU-minutes."]}}